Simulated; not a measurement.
{"formula": "Cu2Au8Sn", "space_group": "Cmmm", "property": "orbital make-up of the electronic states", "method": {"name": "r²SCAN, with Löwdin's projections of the states", "program": "our DFT code", "known_error": "In our tests on 61 crystals, our DFT code and VASP agreed within 0.05 eV on a centre and 1 point on a share nine times in ten, but another choice of orbitals often changes a share by 10 to 60% of itself, and typically moves a centre by 0.1 eV, or by 0.3 for an early metal's d and 0.7 for a metal's p."}, "notes": ["Our DFT code projects the states on free atoms' orbitals, made orthogonal by Löwdin's method, and our own script averages over energy, so counts and shares are approximate.", "A shell's centre is the mean energy of the middle 80% of its filled states, over all its element's atoms, and its marks are the means around their 10% and 90% points. Its count includes its share of the bonds, so a formally empty shell has one too.", "Energies are from the Fermi level, and states are counted down to −12 eV, or −17 for Sn 5s and Sn 5p. A shell may have gaps between its marks, so its centre is a mean and needn't be a level. Weight in a distant band can pull a mark far out, and the centre too.", "Densities of states are of both spins, and are converged to about 5%, except beside narrow peaks and in dips. Those at the Fermi level are averaged over about 0.1 eV, so beside a steep edge they take in its tail.", "These states are calculated without spin–orbit coupling, which would split Au 5d and Sn 5p."], "caution": "Some of these results are doubtful; see the notes after them.", "structure": {"cell": {"a": 8.281, "b": 11.184, "c": 4.149}, "sites": [["Cu", "4i", 0, 0.1104, 0], ["Au", "4h", 0.1652, 0, 0.5], ["Au", "4j", 0, 0.2442, 0.5], ["Au", "8p", 0.1792, 0.3614, 0], ["Sn", "2c", 0.5, 0, 0.5]], "relaxed_in": "r²SCAN", "starting_structure": "a calculated one from the Alexandria database"}, "values": {"filled_shells": {"Cu 3d": {"electrons_per_atom": 9.8, "centre_eV": -2.55, "lower_mark_eV": -4.5, "upper_mark_eV": -1.7}, "Au 5d": {"electrons_per_atom": 9.7, "centre_eV": -4.51, "lower_mark_eV": -6.3, "upper_mark_eV": -2.6}, "Sn 5s": {"electrons_per_atom": 1.6, "centre_eV": -7.76, "lower_mark_eV": -10.4, "upper_mark_eV": -1.3}, "Sn 5p": {"electrons_per_atom": 2.9, "centre_eV": -4.57, "lower_mark_eV": -7.5, "upper_mark_eV": -0.5}}, "states_at_the_fermi_level_per_eV_per_atom": 0.29, "mean_states_per_eV_per_atom_in_ranges_from_the_fermi_level": {"−1.5 to 0 eV": 0.31, "−0.3 to 0 eV": 0.28, "0 to 0.3 eV": 0.31, "0 to 1.5 eV": 0.28}, "shares_at_the_fermi_level_percent": {"Au 5d": 20, "Sn 5p": 17, "Cu 3d": 7, "Sn 5s": 2, "the rest": 53}, "states_at_the_fermi_level_per_eV_per_atom_of_its_element": {"Cu 3d": 0.11, "Au 5d": 0.08, "Sn 5s": 0.079, "Sn 5p": 0.56}}, "ground_state": {"method": "r²SCAN", "program": "our DFT code", "energy_above_hull_meV_per_atom": 71, "magnetic_order": "none"}, "notes_on_the_results": {"notes": ["Within 1.5 eV of the Fermi level the density of states, per eV and atom and averaged over about 0.1 eV, is highest (0.45) at the lower end of that range. Within 1.5 eV of the Fermi level it is lowest (0.21) at +1.40 eV.", "The rest of the states lies in shells that aren't named, such as most elements' outer s, or in no orbital, as between the atoms. At the Fermi level it is so large that the named shells are a poor description. Most metals' empty p shells aren't projected on, so their neighbours' counts and shares take in part of that weight."]}, "run_times": {"this_property": ["Our DFT code, r²SCAN single point with density of states (11 atoms, 324 k-points, 1,600-point k-mesh for the density of states): 57 s on 16 vCPUs (Intel Xeon)."]}}